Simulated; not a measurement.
{"formula": "Cu2SeS", "space_group": "P-4m2", "property": "band gap", "method": {"name": "HSE06, without phonons or spin–orbit coupling", "program": "dft", "known_error": "In our tests HSE06 closed several narrow gaps, of up to 0.3 eV, and an optical one of 0.75 eV. A zero can also be false where the real crystal has a lower symmetry."}, "notes": ["The calculation keeps the crystal's symmetry, so it could miss a gap that needs orbitals or charges to order, or atoms to pair."], "values": {"band_gap_eV": 0.0}, "structure": {"cell": {"a": 3.74, "c": 5.322}, "sites": [["Cu", "2g", 0, 0.5, 0.2712], ["Se", "1a", 0, 0, 0], ["S", "1c", 0.5, 0.5, 0.5]], "relaxed_in": "r²SCAN", "starting_structure": "a calculated one, made by putting other elements into a structure from the Materials Project or the Crystallography Open Database and relaxing it with the learned potential PET-OMat"}, "ground_state": {"method": "r²SCAN", "program": "dft", "energy_above_hull_meV_per_atom": 15, "band_gap_eV": 0.0, "magnetic_order": "none"}, "run_times": {"this_property": ["HSE06 single point with band energies (4 atoms, 245 k-points, bands at 8 k-points): 58 s on 16 vCPUs (AMD EPYC).", "HSE06 single point (4 atoms, 245 k-points): 17 s on 16 vCPUs (AMD EPYC).", "Together these used 20 vCPU-minutes."]}}